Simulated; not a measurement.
{"formula": "Na3Eu3Bi2Sb", "space_group": "P-62m", "property": "electric field gradients and quadrupole couplings", "method": {"name": "r²SCAN+rVV10", "program": "dft", "known_error": "In our tests on 74 crystals, none a known magnet or with a U, 83 quadrupole couplings lay typically 10% from the measured ones, but small ones can be far off, and in four salts with nearly degenerate d orbitals Fe's Mössbauer splittings were mostly 1.6 to 3 times too large."}, "notes": ["The gradients are for atoms at rest. Vzz is the tensor's principal value of largest size. A coupling is the size of eQVzz/h, for the isotope's tabulated quadrupole moment Q (Stone, IAEA, INDC(NDS)-0833, 2021, and for Bi arXiv:2503.19488). The gradients are calculated with harder PAW data than usual, which can change the gradients at elements other than Bi by about a tenth.", "Spin–orbit coupling is left out, which can move the gradients at and beside Eu, Bi and Sb. In our tests it moved some heavy elements' by next to nothing, and Bi's in Bi₂Se₃ by over half.", "We haven't compared a gradient at Eu with measurement, so the known error doesn't cover it.", "The gradients are those of the magnetic state, whose order, uneven filling of the orbitals or slight distortion can give a site a gradient or an asymmetry that the structure's symmetry forbids. Where it makes a site's atoms differ, the largest is given. An NQR line leaves out the hyperfine field of that order, which would split it.", "The remaining notes are on the crystal's structure and ground state.", "r²SCAN can make the volume of a compound of divalent Eu 5% too small.", "r²SCAN puts europium's filled 4f states too high, so the real gap may be much wider than r²SCAN's.", "The ground state's two gaps alone don't show whether spin–orbit coupling has inverted the bands.", "With spin–orbit coupling a gap in r²SCAN+rVV10 is usually too narrow, unless the bands are inverted, so it needn't be nearer the real one than the gap without.", "r²SCAN+rVV10 can choose the wrong magnetic order, or give one to a crystal that really has none."], "caution": "Some of these results are doubtful; see the notes after them.", "structure": {"cell": {"a": 8.167, "c": 4.85}, "sites": [["Na", "3f", 0.2392, 0, 0], ["Eu", "3g", 0.5858, 0, 0.5], ["Bi", "2c", "1/3", "2/3", 0], ["Sb", "1b", 0, 0, 0.5]], "relaxed_in": "r²SCAN+rVV10", "starting_structure": "a calculated one from the Open Quantum Materials Database"}, "values": {"sites": {"Na": {"Vzz_1e21_V_per_m2": 0.32, "asymmetry": 0.9, "isotope": "23Na", "quadrupole_coupling_size_MHz": 0.809, "highest_NQR_line_MHz": 0.456}, "Eu": {"Vzz_1e21_V_per_m2": 8.5, "asymmetry": 0.09, "isotope": "151Eu", "quadrupole_coupling_size_MHz": 186, "highest_NQR_line_MHz": 55.6}, "Bi": {"Vzz_1e21_V_per_m2": -2.78, "asymmetry": 0.0, "Vzz_axis": "along c", "isotope": "209Bi", "quadrupole_coupling_size_MHz": 28.3, "highest_NQR_line_MHz": 4.72}, "Sb": {"Vzz_1e21_V_per_m2": -7.28, "asymmetry": 0.0, "isotope": "121Sb", "quadrupole_coupling_size_MHz": 95.6, "highest_NQR_line_MHz": 28.7}}}, "ground_state": {"method": "r²SCAN+rVV10", "program": "dft", "energy_above_hull_meV_per_atom": 2, "magnetic_order": "antiferromagnetic"}, "notes_on_the_results": {"notes": ["By Löwdin's projections, Bi's p orbital along the axis of Vzz holds 1.36 electrons, and the two across it 1.39 each on average. These counts move charge from anions to cations, so they compare only between sites with like neighbours, and to about 0.03 electron. In our tests an imbalance of under 0.2 electron followed the gradient poorly.", "Where the asymmetry is near 1, Vzz's sign and axis say little."]}, "run_times": {"this_property": ["r²SCAN+rVV10 single point with electric field gradients (18 atoms, 180 k-points, spin-polarised, 800 eV cutoff): 1.8 min on 16 vCPUs (AMD EPYC).", "r²SCAN+rVV10 single point (18 atoms, 180 k-points, spin-polarised): 34 s on 16 vCPUs (AMD EPYC).", "Together these used 37 vCPU-minutes."]}}